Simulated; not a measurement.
{"formula": "NiVTe2", "space_group": "Cmce", "property": "orbital make-up of the electronic states", "method": {"name": "r²SCAN+rVV10, with Löwdin's projections of the states", "program": "our DFT code", "known_error": "In our tests on 61 crystals, our DFT code and VASP agreed within 0.05 eV on a centre and 1 point on a share nine times in ten, but another choice of orbitals often changes a share by 10 to 60% of itself, and typically moves a centre by 0.1 eV, or by 0.3 for an early metal's d and 0.7 for a metal's p."}, "notes": ["Our DFT code projects the states on free atoms' orbitals, made orthogonal by Löwdin's method, and our own script averages over energy, so counts and shares are approximate.", "A shell's centre is the mean energy of the middle 80% of its filled states, over all its element's atoms, and its marks are the means around their 10% and 90% points. Its count includes its share of the bonds, so a formally empty shell has one too.", "Energies are from the Fermi level, and states are counted down to −12 eV, or −17 for V 3d, Te 5s and Te 5p. A shell may have gaps between its marks, so its centre is a mean and needn't be a level. Weight in a distant band can pull a mark far out, and the centre too.", "Densities of states are of both spins, and are converged to about 5%, except beside narrow peaks and in dips. Those at the Fermi level are averaged over about 0.1 eV, so beside a steep edge they take in its tail.", "The rest of the states lies in shells that aren't named, such as most elements' outer s, or in no orbital, as between the atoms. Most metals' empty p shells aren't projected on, so their neighbours' counts and shares take in part of that weight.", "These states are calculated without spin–orbit coupling, which would split Te 5p.", "The remaining notes are on the crystal's structure and ground state.", "r²SCAN+rVV10 can give a metal moments that are too large, or that the real one lacks, and can choose the wrong order."], "values": {"filled_shells": {"Ni 3d": {"electrons_per_atom": 8.9, "centre_eV": -2.24, "lower_mark_eV": -4.0, "upper_mark_eV": -0.8}, "V 3d": {"electrons_per_atom": 3.9, "centre_eV": -1.84, "lower_mark_eV": -4.6, "upper_mark_eV": -0.4}, "Te 5s": {"electrons_per_atom": 1.8, "centre_eV": -11.78, "lower_mark_eV": -12.8, "upper_mark_eV": -7.3}, "Te 5p": {"electrons_per_atom": 4.3, "centre_eV": -3.56, "lower_mark_eV": -5.7, "upper_mark_eV": -1.0}}, "states_at_the_fermi_level_per_eV_per_atom": 0.27, "mean_states_per_eV_per_atom_in_ranges_from_the_fermi_level": {"−1.5 to 0 eV": 0.97, "−0.3 to 0 eV": 0.57, "0 to 0.3 eV": 0.55, "0 to 1.5 eV": 0.58}, "shares_at_the_fermi_level_percent": {"V 3d": 39, "Ni 3d": 28, "Te 5p": 28, "Te 5s": 1, "the rest": 4}, "states_at_the_fermi_level_per_eV_per_atom_of_its_element": {"Ni 3d": 0.31, "V 3d": 0.42, "Te 5s": 0.004, "Te 5p": 0.15}}, "structure": {"cell": {"a": 7.847, "b": 14.568, "c": 6.131}, "sites": [["Ni", "8f", 0, 0.0602, 0.1503], ["V", "8d", 0.2868, 0, 0], ["Te", "8e", 0.25, 0.157, 0.25], ["Te", "8f", 0, 0.1057, 0.7517]], "relaxed_in": "r²SCAN+rVV10", "starting_structure": "a calculated one from the Alexandria database"}, "ground_state": {"method": "r²SCAN+rVV10", "program": "our DFT code", "energy_above_hull_meV_per_atom": 13, "magnetic_order": "antiferromagnetic"}, "notes_on_the_results": {"notes": ["Within 1.5 eV of the Fermi level the density of states, per eV and atom and averaged over about 0.1 eV, is highest (1.45) at −0.70 eV. Within 1.5 eV of the Fermi level it is lowest (0.27) at the Fermi level.", "The remaining notes are on the crystal's structure and ground state.", "The crystal's relaxation began in space group P2_1/c with 16 atoms in the primitive cell, and ended within 0.03 Å of the higher symmetry of space group Cmce."]}, "run_times": {"this_property": ["Our DFT code, r²SCAN+rVV10 single point with density of states (32 atoms, 90 k-points, 495-point k-mesh for the density of states, spin-polarised): 6.0 min on 16 vCPUs (AMD EPYC)."]}}